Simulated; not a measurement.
{"formula": "InTi2Br8", "space_group": "C2/m", "property": "band gap", "method": {"name": "HSE06, without phonons or spin–orbit coupling", "program": "dft", "known_error": "In our tests on 44 magnetic insulators of 3d metals, HSE06 missed the measured gap, mostly an edge of absorption, by 0.7 eV on average, and was usually too wide."}, "notes": ["Whether the gap is direct is judged in the zone of the magnetic cell, which is twice as large as the crystal's primitive cell and folds its bands.", "HSE06 can hold up moments and open a false gap in a compound that is really a metal, as many with one d electron or a mixed valence are.", "HSE06 with spin–orbit coupling isn't set up here for magnets.", "Spin–orbit coupling, which is left out, may change this gap.", "The remaining notes are on the crystal's structure and ground state.", "r²SCAN+U+rVV10 can choose the wrong magnetic order, or give one to a crystal that really has none.", "A U can give moments to a compound with one d electron that really has none, as it does the metal SrVO₃, and VO₂, whose ions really pair."], "caution": "The crystal's structure or ground state is in some doubt; see the notes after the results.", "structure": {"cell": {"a": 14.006, "b": 7.996, "c": 6.843, "beta": 96.22}, "sites": [["In", "2a", 0, 0, 0], ["Ti", "4i", 0.1961, 0, 0.6296], ["Br", "4i", 0.1823, 0, 0.275], ["Br", "4i", 0.3571, 0, 0.7749], ["Br", "8j", 0.1004, 0.224, 0.7538]], "relaxed_in": "r²SCAN+U+rVV10 (U = 1.4 eV on Ti)", "starting_structure": "a calculated one from the Alexandria database"}, "values": {"band_gap_eV": 1.07, "gap_type": "direct", "least_direct_gap_eV": 1.07, "band_gap_with_spin_orbit_eV": null, "sizes_of_the_largest_moments_within_atomic_spheres_μB": {"Ti": 0.72, "In": 0.22}}, "ground_state": {"method": "r²SCAN+U+rVV10", "program": "dft", "energy_above_hull_meV_per_atom": 176, "band_gap_eV": 0.68, "magnetic_order": "antiferromagnetic"}, "notes_on_the_results": {"notes": ["The remaining notes are on the crystal's structure and ground state.", "The crystal's relaxation moved far from the starting structure."]}, "run_times": {"this_property": ["HSE06 single point with band energies, 2 runs (22 atoms, 12 k-points, bands at 4 k-points, spin-polarised): 30 to 39 s each on 32 vCPUs (Intel Xeon).", "PBEsol+U single point, 2 runs (22 atoms, 4 k-points, spin-polarised): 9 to 10 s each on 4 vCPUs (Intel Xeon).", "PBEsol+U search for the lowest filling of the orbitals (22 atoms, 4 k-points, spin-polarised, light settings): 87 s on 4 vCPUs (Intel Xeon).", "Together these used 44 vCPU-minutes."]}}